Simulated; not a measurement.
{"property": "XPS core-level shifts at a defect", "host": "monoclinic HfO₂", "formula": "HfO2", "space_group": "P2_1/c", "defect": "Be on a site of Hf", "symbol": "Be_Hf(0)", "charge": 0, "series": ["Core-level shifts of Be in monoclinic HfO₂", "Core-level shifts of the host's atoms around a guest on a site of Hf in monoclinic HfO₂"], "method": "Every value is calculated by DFT, and not measured, in the plane-wave PAW program VASP 6.6.1. The cell has 144 sites, on a lattice from r²SCAN in our DFT code, with one mean-value k-point, a cutoff of 410 eV and the PAW files Be_GW, Hf_sv_GW and O. The start is the lowest state of this charge in an earlier search of many sites, shapes and spins, in r²SCAN and HSE06. Its relaxation is in the meta-GGA r²SCAN, as a closed shell. That state's bonds, charges and core levels are used to choose at most three atoms, within 5.5 Å of the defect. On that structure, r²SCAN, the screened hybrid HSE06 and the GGA PBEsol give each one's binding energy as the difference of two total energies (ΔSCF), without and with a whole core hole. Its electron leaves the cell, the valence electrons relax, and the atoms and the other core electrons are held. The hole has no spin, and there is no spin–orbit coupling. Such an energy holds a constant of the PAW file, so only its shift is given, from a reference in the same supercell. Our own code aligns each cell with the perfect one by its far atoms' core levels, and takes out the potential of a charged defect's images, as Kumagai and Oba's point charges (Phys. Rev. B 89, 195205) in the crystal's calculated static permittivity. Bader charges are from critic2, with the smooth valence density summed in the whole density's basins, so they can differ from all-electron ones. The warm-ups start from neutral atoms' density, which in a charged cell draws a harmless warning from VASP's mixer (BRMIX).", "definitions": "A positive shift is to a higher binding energy. It's that between two peaks of one sample, with one Fermi level, in the limit of few defects. A defect that moves the Fermi level also moves all the peaks together, which isn't counted. A charged defect's own potential is counted, with no screening by free carriers or by a nearby defect of the other sign. The initial-state part is from the Kohn–Sham core level in the ground state, and the screening part is the rest, which is negative where the electrons screen the hole better than at the reference. The final state is the one that an SCF with a closed shell reached, and there are no satellites, widths or intensities. Few atoms lie beside a dilute defect, so a shift doesn't show that its peak could be seen. A small v is a vacancy.", "lab_check": "This method missed its lab check, whose mark was a mean miss of 25%. On 36 shifts of a host's atom with one or two known bonds changed, r²SCAN's mean miss was 0.63 eV, or 56% of the measured shifts' mean size (59% in HSE06 and 52% in PBEsol). Of the 34 that were measured at 0.3 eV or more, it gave 33 the right sign and 1 almost no shift, but it gave the smaller shift of Si–H in silicon the wrong sign. All are lines of O, C, Si, Ge or As, so no metal's line was checked, and none was measured at a lone defect in a bulk crystal. They are of the same bond at a surface, at an interface or in a film, where its strain, screening and charge differ. Our shift was too large in 13 of the 14 where our defect was charged (mostly O–H), and too small in 15 of the 22 where it was neutral. On 6 shifts between two forms of a guest, mostly in heavily doped or implanted samples, r²SCAN's mean miss was 2.55 eV (89%), with every sign right. Most of that miss is from two shifts in SiO₂ between forms of opposite charge, which it made about 2.5 times too large.", "known_error": "In our tests in r²SCAN, a cell about twice as large moved 35 shifts at 16 charged defects by a mean 0.02 eV (1.5% of their mean size) and at most 0.08, and 12 shifts at 6 neutral ones by a mean 0.04 eV (6%) and at most 0.15, at a deep defect in silicon. A cutoff of 600 eV with harder PAW files for the light elements moved 20 shifts by a mean 0.01 eV (0.7%). Like atoms' core levels in the perfect cells differ by up to 0.04 eV, and mostly by under 0.01, so a shift of under 0.1 eV means little. Searching 47 defects again, with three times the random moves, found a state that was over 0.1 eV lower at 5 of their 154 stable charges (3%), all in oxides.", "notes": ["In the search for starts, the same atoms had a lower state as another defect, so this one is metastable.", "For Be 1s, r²SCAN's initial-state shifts are rough, and so are its screening parts. The whole shifts aren't affected.", "In our tests on a few gas molecules, this PAW file for Hf, with its frozen core, made Hf 4f shifts from the HfO₂ molecule's line about 0.3 eV (19%) larger than all-electron ΔSCF's in PySCF."], "lines": [{"line": "Be 1s", "atom": "Be1", "which": "the defect's own Be", "neighbours_in_r²SCAN": "3 O at 1.54 to 1.62 Å and 1 Hf at 2.78 Å", "Bader_charge_in_r²SCAN_e": 1.73, "against": "the line of Be_Hf(-2) in the same crystal", "shift_eV": {"r²SCAN": 0.86, "HSE06": 0.9, "PBEsol": 0.84}, "agreement_between_methods": "The three methods agree on the sign. They span 0.06 eV, or 7% of their mean size.", "parts_in_r²SCAN_eV": {"initial_state": 0.84, "screening": 0.02}, "alignment_and_images_included_in_r²SCAN_eV": 0.36, "reference_sites_in_r²SCAN": [{"neighbours": "3 O at 1.53 to 1.59 Å and 1 Hf at 2.61 Å", "Bader_charge_e": 1.72}]}, {"line": "O 1s", "atom": "O5", "which": "the O whose bonds the defect changes most, or one of several such, which is on or near a site of its own, 1.9 Å from the nearest part of the defect", "neighbours_in_r²SCAN": "1 O at 1.49 Å and 1 Hf at 2.13 Å", "Bader_charge_in_r²SCAN_e": -0.69, "against": "the line of O on the same kind of site in the perfect crystal", "shift_eV": {"r²SCAN": 1.56, "HSE06": 1.63, "PBEsol": 1.45}, "shift_from_the_mean_line_of_all_its_sites_eV": {"r²SCAN": 1.32, "HSE06": 1.37, "PBEsol": 1.21}, "agreement_between_methods": "The three methods agree on the sign. They span 0.18 eV, or 12% of their mean size.", "parts_in_r²SCAN_eV": {"initial_state": 1.5, "screening": 0.06}, "alignment_and_images_included_in_r²SCAN_eV": -0.13, "reference_sites_in_r²SCAN": [{"share": 0.5, "neighbours": "4 Hf at 2.14 to 2.25 Å", "Bader_charge_e": -1.35, "shift_from_the_mean_eV": 0.24}, {"is_this_atom's": true, "share": 0.5, "neighbours": "3 Hf at 2.04 to 2.14 Å", "Bader_charge_e": -1.29, "shift_from_the_mean_eV": -0.24}]}, {"line": "Hf 4f", "atom": "Hf9", "which": "the Hf whose bonds the defect changes most, or one of several such, which is on or near a site of its own, 2.8 Å from the nearest part of the defect", "neighbours_in_r²SCAN": "7 O at 2.03 to 2.27 Å and 1 Be at 2.78 Å", "Bader_charge_in_r²SCAN_e": 2.64, "against": "the line of Hf in the perfect crystal", "shift_eV": {"r²SCAN": -0.04, "HSE06": -0.04, "PBEsol": -0.04}, "agreement_between_methods": "The three methods agree that it's within 0.1 eV of zero. They span 0.00 eV.", "parts_in_r²SCAN_eV": {"initial_state": -0.05, "screening": 0.01}, "alignment_and_images_included_in_r²SCAN_eV": -0.13, "reference_sites_in_r²SCAN": [{"neighbours": "7 O at 2.04 to 2.25 Å", "Bader_charge_e": 2.65}]}], "structure_in_r²SCAN": {"shape": "One Be lies between the sites, with 3 O at 1.54 to 1.62 Å and 1 Hf at 2.78 Å. A 7-fold site of Hf is empty, 1.15 Å from the Be. Of the host's other atoms, these have drawn together: O–O from 2.79 to 1.49 Å. Of the host's other atoms, these have drawn apart: Hf–O from 2.14 to 2.97 Å.", "largest_force_eV_per_Å": 0.02, "triplet_above_the_closed_shell_at_this_structure_and_k_point_eV": 2.84, "nearest_and_most_shifted_atoms": {"columns": "atom, x, y and z (Å from the defect's middle), Bader charge (e), and initial-state shift (eV; Be 1s, Hf 4f and O 1s) from its own site in the perfect crystal, or for one of the defect's own atoms from its reference", "rows": ["Be1 0.050 -0.574 0.017 +1.73 +0.84", "O2 1.562 -0.654 0.315 -1.43 -0.07", "O3 -0.646 -0.940 -1.360 -1.47 -0.12", "O4 -1.034 -0.986 1.142 -1.47 +0.06", "O5 1.071 2.071 0.072 -0.69 +1.50", "O6 0.967 1.616 1.482 -0.74 +2.02", "O7 -1.743 1.793 1.110 -1.30 -0.64", "O8 -1.208 1.730 -1.762 -1.30 -0.45", "Hf9 -2.283 -2.020 -0.452 +2.64 -0.05", "O10 1.141 -3.148 -0.765 -1.30 -0.05", "O11 1.166 -1.231 2.923 -1.30 +0.06", "Hf12 2.849 -2.041 -0.470 +2.65 -0.03", "Hf13 2.418 0.130 2.088 +2.65 +0.26", "O14 2.111 -1.373 -2.343 -1.29 -0.04", "Hf15 -0.490 -2.455 2.612 +2.65 +0.01", "Hf16 0.386 -2.451 -2.635 +2.65 -0.07", "O17 3.950 -0.965 1.169 -1.34 +0.22", "O18 -3.438 4.636 0.280 -1.30 -0.16", "O19 -0.294 4.196 -4.058 -1.34 +0.25"]}, "references": {"Be_Hf(-2)": "One Be lies between the sites, with 3 O at 1.53 to 1.59 Å and 1 Hf at 2.61 Å. A 7-fold site of Hf is empty, 1.03 Å from the Be."}, "primitive_cell_Å": ["5.1136 0.0000 -0.0068", "0.0000 5.1816 0.0000", "-0.8647 0.0000 5.2237"], "supercell_matrix": [[-1, 2, -1], [1, 2, 1], [2, -1, -1]], "nearest_image_Å": 12.4}, "run_times": ["r²SCAN relaxation in VASP, with core levels and a triplet's single point, 2 runs (144 atoms): 882 to 1,275 s each on 16 vCPUs (AMD EPYC, Intel Xeon).", "r²SCAN relaxation of the perfect cell in VASP, with core levels and Bader charges (144 atoms): 341 s on 16 vCPUs (AMD EPYC).", "r²SCAN single point in VASP, and its Bader charges in critic2, 3 runs (144 atoms): 247 to 274 s each on 16 vCPUs (AMD EPYC, Intel Xeon).", "r²SCAN single points without a core hole and with each, in VASP, from a semilocal warm-up, 4 runs (144 atoms): 580 to 1,013 s each on 16 vCPUs (AMD EPYC).", "HSE06 single point without a core hole, in VASP, from a semilocal warm-up, 3 runs (144 atoms): 1,096 to 1,687 s each on 16 vCPUs (AMD EPYC, Intel Xeon).", "HSE06 single point with a core hole, in VASP, from a semilocal warm-up, 7 runs (144 atoms): 1,148 to 2,487 s each on 16 vCPUs (AMD EPYC, Intel Xeon).", "PBEsol single points without a core hole and with each, in VASP, from a semilocal warm-up, 4 runs (144 atoms): 180 to 549 s each on 16 vCPUs (AMD EPYC, Intel Xeon).", "PBEsol single point without a core hole, in VASP, from a semilocal warm-up (144 atoms): 222 s on 16 vCPUs (AMD EPYC)."]}